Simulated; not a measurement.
{"material": "amorphous Zr₀.₉Er₀.₁O₁.₉₅ on 4H-SiC", "family": "amorphous insulators on GaN and silicon carbide", "design": {"channel": "4H-SiC", "host": "Zr", "guest": "Er", "share": 0.1, "nitrogen": 0}, "what": "one cell of amorphous Zr₀.₉Er₀.₁O₁.₉₅", "formula": "Er4Zr31O68", "method": "Quenched from the melt with the learned potential PET-MAD, which also gave the vibrations, and relaxed with its cell in r²SCAN (our DFT code). The gap with vibrations is from one snapshot, so its difference from the gap at rest is noisy. A gap is at Γ. It passes over one filled level for every 20 anions, and up to as many empty ones that are spread over fewer than ten atoms. The optical permittivity is from r²SCAN in VASP.", "check_against_measurements": {"summary": "Barriers for holes were compared with 18 photoemission values from three groups, mostly of simple oxides on GaN. A change of insulator within one group's values was 0.63 eV off, against 1.03 eV for predicting no change, but among the metal oxides alone it was hardly better than predicting no change. Barriers for electrons failed the same check (1.6 eV off, no better than no change), and oxynitrides, the interface's own dipole and the other properties are unchecked.", "properties": {"barrier for holes": {"bar": "missed, with an error in a change of 0.63 eV, where 0.5 was allowed and predicting no change gives 1.03", "least_change_taken_as_resolved": "0.65 eV"}}, "failed": {"barrier for electrons": "an error in a change of 1.63 eV, against a bar of 0.50 and 1.60 for predicting no change"}}, "known_limit": "Against 12 measured cases on GaN and SiC, ten of this method's conduction edges were within about 0.8 eV, as often high as low. MgO's was about 3 eV too low, and that of an oxide of Al and Ti 1.5 eV too high. So a change in the barrier for electrons between insulators was no better than predicting none. Where our DFT code holds a lanthanide's 4f shell in the core, it uses pslibrary's PAW files with an added f projector. That projector was set by agreement with VASP, so a repeat in VASP isn't wholly independent.", "caveats": ["The learned potential treated Er as Y. DFT has Er with its 4f shell in the core, so the edges leave out any 4f levels.", "By our own rule, a cell is partly crystallised if its cations' strongest Bragg peak is over half a perfect crystal's. Glassy ones have 0.15 to 0.4 of it, and some lie between.", "The hybrid's gaps of these glasses can miss those of real films by about 2 eV either way. Silica's is 9.9 eV against a measured 8.9 (Afanas'ev and Stesmans, 2000), and MgO's barriers on GaN are 2.3 eV for holes and 0.1 for electrons, against a measured 1.2 and 2.8 (Supardan and colleagues, 2019)."], "quench_ps": 14.7, "partly_crystallised": false, "density_g_cm3": 5.854, "optical_permittivity_zz": 4.606, "gap_ev": {"r2scan": 3.944, "hse06": 5.002, "dielectric_dependent_pbe0": 5.459, "dielectric_dependent_pbe0_with_vibrations": 5.428}, "cations": {"Er": {"anions_around": 7.5, "median_bond_angstrom": 2.314}, "Zr": {"anions_around": 6.742, "median_bond_angstrom": 2.141}}, "largest_force_left_ev_angstrom": 0.026, "structure_from_learned_potential": {"lattice_angstrom": [[10.932, 0.0, 0.0], [0.0, 10.932, 0.0], [0.0, 0.0, 10.932]], "sites_fractional": [["O", 0.8129, 0.3536, 0.8367], ["O", 0.4513, 0.4253, 0.425], ["O", 0.8532, 0.771, 0.3941], ["Zr", 0.7807, 0.0949, 0.1367], ["O", 0.7967, 0.0091, 0.4174], ["O", 0.0075, 0.683, 0.7331], ["Zr", 0.1979, 0.7651, 0.3853], ["O", 0.7774, 0.9037, 0.2088], ["O", 0.6939, 0.9643, 0.9828], ["Zr", 0.3649, 0.6678, 0.0076], ["O", 0.2778, 0.1767, 0.9233], ["O", 0.7866, 0.2321, 0.2612], ["O", 0.9617, 0.0255, 0.1553], ["Er", 0.1837, 0.0461, 0.5255], ["O", 0.0345, 0.6385, 0.2939], ["Zr", 0.6221, 0.3196, 0.3008], ["O", 0.5834, 0.1857, 0.4206], ["Zr", 0.9433, 0.9427, 0.3256], ["O", 0.1799, 0.8678, 0.7898], ["Zr", 0.5328, 0.929, 0.0716], ["Zr", 0.0519, 0.5826, 0.1137], ["O", 0.6049, 0.041, 0.6901], ["Zr", 0.6204, 0.5784, 0.1044], ["O", 0.123, 0.6662, 0.5357], ["O", 0.7516, 0.5535, 0.9607], ["Zr", 0.3257, 0.0027, 0.8684], ["O", 0.3586, 0.033, 0.1669], ["O", 0.3335, 0.1483, 0.4291], ["O", 0.9009, 0.5809, 0.5189], ["O", 0.5245, 0.8766, 0.2536], ["Zr", 0.0899, 0.4736, 0.5208], ["O", 0.3804, 0.8499, 0.9759], ["Zr", 0.7953, 0.4145, 0.574], ["O", 0.9792, 0.4216, 0.6693], ["Zr", 0.3318, 0.3094, 0.5252], ["O", 0.3132, 0.6257, 0.3734], ["O", 0.5898, 0.0947, 0.1797], ["Zr", 0.4256, 0.2288, 0.037], ["Er", 0.8092, 0.7955, 0.032], ["O", 0.8964, 0.9229, 0.8976], ["Er", 0.3882, 0.4292, 0.8034], ["Zr", 0.7071, 0.1137, 0.5465], ["Zr", 0.1994, 0.7027, 0.7184], ["Zr", 0.985, 0.226, 0.6917], ["O", 0.1802, 0.2047, 0.1604], ["Zr", 0.8249, 0.3701, 0.0308], ["O", 0.1173, 0.8657, 0.2501], ["O", 0.743, 0.2028, 0.9957], ["Zr", 0.6226, 0.6372, 0.8022], ["Zr", 0.8563, 0.5784, 0.3329], ["Zr", 0.1708, 0.0217, 0.1654], ["Zr", 0.4398, 0.5931, 0.5139], ["O", 0.5099, 0.5458, 0.6808], ["O", 0.5638, 0.7275, 0.4833], ["O", 0.4502, 0.5832, 0.1577], ["O", 0.6599, 0.3998, 0.1321], ["O", 0.3071, 0.3849, 0.0082], ["O", 0.9567, 0.4042, 0.3964], ["O", 0.3487, 0.7398, 0.6132], ["O", 0.1222, 0.4178, 0.1671], ["O", 0.5645, 0.8123, 0.75], ["O", 0.009, 0.4508, 0.9515], ["O", 0.7139, 0.4506, 0.4076], ["O", 0.9602, 0.2643, 0.1043], ["O", 0.3992, 0.2773, 0.6807], ["O", 0.1893, 0.3766, 0.3895], ["Zr", 0.1322, 0.2979, 0.0041], ["O", 0.8121, 0.108, 0.7468], ["O", 0.5033, 0.563, 0.9255], ["O", 0.2263, 0.6412, 0.1183], ["O", 0.5689, 0.9657, 0.4673], ["O", 0.2702, 0.6065, 0.8549], ["O", 0.1421, 0.255, 0.5888], ["O", 0.528, 0.3063, 0.9057], ["O", 0.0385, 0.1898, 0.8715], ["O", 0.8109, 0.8735, 0.6274], ["O", 0.0544, 0.8806, 0.4803], ["O", 0.9685, 0.6838, 0.9859], ["O", 0.6629, 0.2951, 0.6403], ["O", 0.2675, 0.4854, 0.6089], ["O", 0.8622, 0.234, 0.5482], ["Zr", 0.0331, 0.2803, 0.2809], ["Zr", 0.7337, 0.927, 0.7843], ["O", 0.448, 0.2971, 0.2126], ["O", 0.8808, 0.5028, 0.1657], ["O", 0.3141, 0.9068, 0.4277], ["O", 0.0461, 0.0476, 0.6734], ["Zr", 0.6696, 0.8352, 0.3613], ["O", 0.1666, 0.9837, 0.9888], ["Zr", 0.4715, 0.8869, 0.6061], ["Zr", 0.9372, 0.7587, 0.5682], ["Zr", 0.6754, 0.2297, 0.8136], ["Er", 0.313, 0.4583, 0.2403], ["O", 0.0651, 0.1022, 0.354], ["O", 0.7742, 0.7435, 0.8357], ["O", 0.5994, 0.7535, 0.0309], ["O", 0.3464, 0.999, 0.6825], ["Zr", 0.9028, 0.5674, 0.8355], ["O", 0.7036, 0.6645, 0.2485], ["O", 0.4811, 0.0651, 0.9439], ["Zr", 0.043, 0.9969, 0.85], ["Zr", 0.4602, 0.0537, 0.3296], ["O", 0.7585, 0.5474, 0.7062]]}, "structure_after_r2scan": {"lattice_angstrom": [[11.039, 0.027, 0.071], [0.027, 11.02, -0.446], [0.071, -0.446, 10.709]], "sites_fractional": [["O", 0.8215, 0.3416, 0.8332], ["O", 0.4521, 0.4284, 0.4177], ["O", 0.8436, 0.7693, 0.4164], ["Zr", 0.7723, 0.0852, 0.122], ["O", 0.7784, 0.9885, 0.4393], ["O", 0.0303, 0.65, 0.7258], ["Zr", 0.1835, 0.7503, 0.3444], ["O", 0.7839, 0.9011, 0.2092], ["O", 0.6875, 0.9626, 0.9755], ["Zr", 0.3539, 0.6669, 0.0187], ["O", 0.2724, 0.1648, 0.9338], ["O", 0.7748, 0.2284, 0.2696], ["O", 0.9402, 0.0657, 0.1979], ["Er", 0.1938, 0.0334, 0.5181], ["O", 0.0278, 0.6393, 0.3029], ["Zr", 0.6108, 0.3283, 0.2984], ["O", 0.5648, 0.1915, 0.4075], ["Zr", 0.9387, 0.9419, 0.3359], ["O", 0.1706, 0.8655, 0.7777], ["Zr", 0.528, 0.9249, 0.0569], ["Zr", 0.0516, 0.5782, 0.113], ["O", 0.6298, 0.0451, 0.6906], ["Zr", 0.6146, 0.5808, 0.0993], ["O", 0.1344, 0.6702, 0.5257], ["O", 0.755, 0.5542, 0.962], ["Zr", 0.3071, 0.9895, 0.8743], ["O", 0.3564, 0.0335, 0.1488], ["O", 0.3244, 0.1463, 0.4242], ["O", 0.9051, 0.5783, 0.5236], ["O", 0.5238, 0.8741, 0.2409], ["Zr", 0.0864, 0.4719, 0.5254], ["O", 0.3764, 0.8374, 0.9683], ["Zr", 0.8006, 0.4065, 0.5692], ["O", 0.9677, 0.4192, 0.6723], ["Zr", 0.3219, 0.3151, 0.5165], ["O", 0.3221, 0.6352, 0.375], ["O", 0.5882, 0.0832, 0.175], ["Zr", 0.4295, 0.2307, 0.0143], ["Er", 0.8196, 0.7876, 0.0324], ["O", 0.8972, 0.9463, 0.952], ["Er", 0.3948, 0.4385, 0.7994], ["Zr", 0.6826, 0.1245, 0.5282], ["Zr", 0.213, 0.6896, 0.7142], ["Zr", 0.985, 0.228, 0.6959], ["O", 0.1537, 0.1964, 0.1748], ["Zr", 0.8272, 0.3737, 0.0282], ["O", 0.0694, 0.8615, 0.2194], ["O", 0.733, 0.2095, 0.0], ["Zr", 0.631, 0.6431, 0.8098], ["Zr", 0.8457, 0.5807, 0.3405], ["Zr", 0.1728, 0.0123, 0.1811], ["Zr", 0.4441, 0.6029, 0.5136], ["O", 0.5133, 0.5598, 0.6818], ["O", 0.5674, 0.7398, 0.4866], ["O", 0.4448, 0.5841, 0.1579], ["O", 0.6644, 0.4114, 0.1396], ["O", 0.314, 0.3798, 0.99], ["O", 0.9496, 0.3896, 0.4043], ["O", 0.3623, 0.7532, 0.6221], ["O", 0.1438, 0.4313, 0.1523], ["O", 0.5933, 0.8197, 0.7523], ["O", 0.0078, 0.4443, 0.9507], ["O", 0.7103, 0.4571, 0.4117], ["O", 0.9546, 0.2754, 0.1054], ["O", 0.3894, 0.2849, 0.6714], ["O", 0.1978, 0.4002, 0.3927], ["Zr", 0.1342, 0.2898, 0.013], ["O", 0.8375, 0.0976, 0.7748], ["O", 0.504, 0.5678, 0.9272], ["O", 0.2184, 0.6712, 0.1481], ["O", 0.545, 0.974, 0.4659], ["O", 0.2659, 0.6039, 0.8672], ["O", 0.1391, 0.2843, 0.5864], ["O", 0.5337, 0.3055, 0.8885], ["O", 0.0416, 0.1892, 0.8732], ["O", 0.9145, 0.8813, 0.6993], ["O", 0.0623, 0.8732, 0.4674], ["O", 0.975, 0.6765, 0.9841], ["O", 0.6635, 0.2914, 0.6391], ["O", 0.2748, 0.5079, 0.6208], ["O", 0.8586, 0.2191, 0.5489], ["Zr", 0.9905, 0.2387, 0.2845], ["Zr", 0.7562, 0.9278, 0.7949], ["O", 0.4482, 0.3008, 0.1968], ["O", 0.8844, 0.5107, 0.1665], ["O", 0.2748, 0.9176, 0.3466], ["O", 0.066, 0.0654, 0.6652], ["Zr", 0.6649, 0.8376, 0.3569], ["O", 0.1485, 0.9834, 0.9923], ["Zr", 0.4909, 0.8915, 0.6222], ["Zr", 0.9651, 0.7529, 0.5694], ["Zr", 0.6842, 0.2199, 0.8109], ["Er", 0.3186, 0.4593, 0.2445], ["O", 0.0677, 0.0887, 0.373], ["O", 0.7922, 0.742, 0.8329], ["O", 0.6124, 0.7517, 0.021], ["O", 0.3502, 0.9954, 0.6841], ["Zr", 0.9117, 0.5563, 0.8299], ["O", 0.6998, 0.6674, 0.2514], ["O", 0.4747, 0.0536, 0.9296], ["Zr", 0.0266, 0.9944, 0.8377], ["Zr", 0.4507, 0.0492, 0.3162], ["O", 0.7568, 0.5358, 0.711]]}, "run_times": ["r²SCAN and HSE06 on the channel's crystal in our DFT code (8 atoms): 8 s on 16 vCPUs (Intel Xeon).", "melt, quench and vibrations of the glass with PET-MAD, 6 runs (103 atoms): 2,285 to 2,476 s each on 4 vCPUs (AMD EPYC).", "r²SCAN relaxation of the glass in our DFT code, 6 runs (103 atoms): 302 to 1,000 s each on 16 vCPUs (AMD EPYC, Intel Xeon).", "levels of the glass in our DFT code, once with HSE06 and twice with dielectric-dependent PBE0, 6 runs (103 atoms): 288 to 442 s each on 16 vCPUs (AMD EPYC, Intel Xeon).", "melt and quench of the insulator on the channel with PET-MAD, 10 runs (283 atoms): 792 to 1,653 s each on 16 vCPUs (AMD EPYC, Intel Xeon).", "r²SCAN relaxation of the stack in our DFT code, 10 runs (379 atoms): 238 to 551 s each on 16 vCPUs (AMD EPYC)."]}